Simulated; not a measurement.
{"title": "Dissociative adsorption, on bare GaAs(110): N₂H₄ dissociates at a bond to H", "sort": "dissociative adsorption", "process": "Steps of this sort occur in chemical vapour and atomic layer deposition. These molecules and this surface are one of many combinations that were calculated for comparison, and need not be a working process.", "equation": "N₂H₄ → NHNH₂* + H*", "notation": "A star marks what is bound to the surface.", "surface": "bare GaAs(110)", "molecules": ["N₂H₄, hydrazine"], "series": [{"series": "on several surfaces: N₂H₄ dissociates at a bond to H", "what_changes": "the surface", "here": "bare GaAs(110)"}, {"series": "on bare GaAs(110): HY dissociates at a bond to H", "what_changes": "the molecule HY", "here": "N₂H₄"}], "method": {"slab": "The slab was cut from the bulk crystal, with 5 atomic layers and a bare, relaxed back. The lowest 2 are held. The cell has r²SCAN+rVV10's own lattice constants. For this record DFT relaxed all but the 24 held atoms of the slab's 60 (Ga₃₀As₃₀), in a periodic cell of 11.98 by 11.30 Å at 90° (1.35 nm²) that is 25 Å high.", "dft": "Plane-wave PAW DFT in our DFT code, with a cutoff of 510 eV (around which the plane waves fade out), a 2×2 mesh of k-points shifted from Γ by 0.5 and 0.5 of a step, Gaussian smearing of 0.01 eV and a dipole correction. Each gas is one molecule in a box, at the same cutoff. Structures were converged on r²SCAN+rVV10's own forces, to 0.03 eV/Å unless a doubt says otherwise, by our optimiser, in which a learned potential only chooses the next point. Each energy is then a single point with a search for lower electronic states, magnetic ones included. The values in HSE06-D3(BJ), rev-vdW-DF2, RPBE and ωB97M-V are such single points on r²SCAN+rVV10's structures, and not those methods' own minima or saddles. RPBE has no dispersion term, so can put a state that dispersion binds, as it does a large adsorbed molecule, far too high.", "search": "Paths were searched with the potential PET-MAD (PET-MAD-S 1.6, learned from r²SCAN without spin), with D3(BJ) added. From 2 choices of reacting atoms it relaxed 204 poses with the bonds half made, tried to climb from 16 of them to saddles, and drove the bonds from 20 other starts, and found 23 paths, repeats included. The choices were of these sorts: with the molecule's H brought to an As atom bonded to three Ga, and its N to a Ga atom bonded to three As, across the bond between those; with the molecule's H brought to an As atom bonded to four Ga, and its N to a Ga atom bonded to three As, across the bond between those. A second learned potential made 131 further searches for saddles and relaxed 200 poses of the adsorbed gas. 7 of the lowest paths were then tried in DFT. The record gives one that runs downhill from the gas if there is one, and otherwise the lowest, preferring those without side reactions. Each saddle has a negative curvature in DFT, and was followed down on both sides. A lower path, or another reaction altogether, may exist. Any barrier between the gas and the path's start wasn't searched for in DFT. For the product, DFT also began from a like step's form, with this step's elements put in and relaxed on a learned potential.", "zero_point_terms": "They are harmonic, from the vibrations of 12 atoms at and around the reacting bonds, with all the others held. Each is for r²SCAN+rVV10's own states, and needn't suit a method whose value is between others.", "warnings": "The optimiser's points go through the program's interface for dynamics, which can warn of a trajectory's energy whenever the search jumps to an unrelated structure. A real change of electronic state at a given structure shows against its single point, and is then listed as a doubt."}, "known_errors": ["This sort of step missed our check against measurements. Against 2 measured activation energies of water's and methanol's sticking on Si(001), with zero-point terms added, r²SCAN+rVV10 was off by 0.45 eV on average (123% of their mean size), and too low in each. On the same structures the error was 0.27 eV (74%) in HSE06-D3(BJ), 0.33 eV (92%) in rev-vdW-DF2, 0.15 eV (40%) in RPBE. An apparent activation energy of sticking is only a rough measure of the saddle's energy from the gas. No precursor was checked.", "In 97 random steps of this kind, searched with one potential, a second search with twice the tries found a path more than 0.1 eV lower, or one with no barrier, in 16, where barriers averaged 0.9 eV. Three slower ones hadn't ended, and neither search can find a mechanism that wasn't among its routes.", "On our structures, mostly of non-metals, VASP's single points repeated 133 of r²SCAN+rVV10's barriers to 0.008 eV on average (1% of their mean size), and 159 reaction energies to 0.012 eV (1%). A finer k-mesh moved such values by under 0.01 eV on average (under 1%), and by 0.17 eV at most.", "Energies are electronic ones, extrapolated to no smearing, with no zero-point, thermal or entropy terms and no spin–orbit coupling. They hold for this slab and coverage, and the slab's size wasn't varied for this case."], "reacting_bonds": {"site_and_mechanism": "with the molecule's H brought to an As atom bonded to three Ga, and its N to a Ga atom bonded to three As, across the bond between those", "bonds_to_form": ["H63–As60", "N61–Ga50"], "bonds_to_break": ["H63–N61"], "bonds_free_to_break_or_stay": ["As60–Ga50"]}, "outcome": "One saddle was found on the path.", "values": [{"quantity": "barrier", "definition": "The energy of the saddle less that of the adsorbed complex. The path itself starts 0.31 eV above the latter, and no barrier between those two was calculated.", "eV": {"r²SCAN+rVV10": 1.84, "HSE06-D3(BJ)": 1.94, "rev-vdW-DF2": 1.77, "RPBE": 1.99, "ωB97M-V": 2.07}, "agreement": "The slab's 4 methods with dispersion span 0.30 eV, or 16% of r²SCAN+rVV10's value.", "zero_point_term_to_add_eV": {"r²SCAN+rVV10": -0.19}}, {"quantity": "saddle's energy from the gas", "definition": "The energy of the saddle less that of the reactants apart. It's negative where the saddle lies below the gas's level.", "eV": {"r²SCAN+rVV10": 0.39, "HSE06-D3(BJ)": 0.5, "rev-vdW-DF2": 0.54, "RPBE": 1.29, "ωB97M-V": 0.66}, "agreement": "The slab's 4 methods with dispersion agree on the sign, and span 0.27 eV, or 69% of r²SCAN+rVV10's value. RPBE, without dispersion, has the same sign as r²SCAN+rVV10.", "zero_point_term_to_add_eV": {"r²SCAN+rVV10": -0.1}}, {"quantity": "reverse barrier", "definition": "The energy of the saddle less that of the path's end.", "eV": {"r²SCAN+rVV10": 0.94, "HSE06-D3(BJ)": 1.01, "rev-vdW-DF2": 0.88, "RPBE": 0.93, "ωB97M-V": 1.17}, "agreement": "The slab's 4 methods with dispersion span 0.29 eV, or 31% of r²SCAN+rVV10's value.", "zero_point_term_to_add_eV": {"r²SCAN+rVV10": -0.05}}, {"quantity": "adsorption energy", "definition": "The energy of the adsorbed complex less that of the reactants apart. It's negative where the gas binds, before it reacts. Only places near the reacting sites were searched.", "eV": {"r²SCAN+rVV10": -1.46, "HSE06-D3(BJ)": -1.44, "rev-vdW-DF2": -1.23, "RPBE": -0.7, "ωB97M-V": -1.41}, "agreement": "The slab's 4 methods with dispersion agree on the sign, and span 0.23 eV, or 16% of r²SCAN+rVV10's value. RPBE, without dispersion, has the same sign as r²SCAN+rVV10.", "zero_point_term_to_add_eV": {"r²SCAN+rVV10": 0.09}}, {"quantity": "reaction energy", "definition": "The energy of the path's end less that of the reactants apart. It's negative where the step releases energy. The product is the minimum in which this path ends, and may not be the lowest.", "eV": {"r²SCAN+rVV10": -0.56, "HSE06-D3(BJ)": -0.5, "rev-vdW-DF2": -0.34, "RPBE": 0.36, "ωB97M-V": -0.51}, "agreement": "The slab's 4 methods with dispersion agree on the sign, and span 0.22 eV, or 39% of r²SCAN+rVV10's value. RPBE, without dispersion, has the opposite sign to r²SCAN+rVV10.", "zero_point_term_to_add_eV": {"r²SCAN+rVV10": -0.05}}, {"quantity": "reaction energy to the lowest product found", "definition": "The same equation's energy, to the lowest product found, which DFT relaxed from a form that this or a like step had reached. This case's series take this value. In it Ga50 is bonded to N61, As60, As44 and As56; As56 is bonded to H63, Ga52, Ga39 and Ga50; N61 is bonded to H64, N62 and Ga50; H63 is bonded to As56.", "eV": {"r²SCAN+rVV10": -0.74, "HSE06-D3(BJ)": -0.67, "rev-vdW-DF2": -0.53, "RPBE": 0.19, "ωB97M-V": -0.66}, "agreement": "The slab's 4 methods with dispersion agree on the sign, and span 0.21 eV, or 28% of r²SCAN+rVV10's value. RPBE, without dispersion, has the opposite sign to r²SCAN+rVV10."}], "rate_constants": {"about": "log₁₀ of rates in s⁻¹ over one saddle at one site, by harmonic transition-state theory. Each takes its method's energies, and r²SCAN+rVV10's quantum vibrations of the atoms that the zero-point terms cover, with those under 50 cm⁻¹ raised to that. The spread is that of the methods with dispersion. It isn't the whole error, since tunnelling, other paths, anharmonic motion and the other atoms' entropy are left out. None is given where a barrier is too low for the theory, or from a molecule that the method binds by under 3kT. They haven't been checked against measurements, and aren't rates of growth or etching.", "tables": [{"of": "From the gas over the saddle. It's for a free site and an ideal gas at 1 Torr, and holds while adsorbed molecules mostly desorb again. None is given where they would mostly fill the site.", "rates": [{"celsius": 300, "log10_per_second": {"r²SCAN+rVV10": null, "HSE06-D3(BJ)": null, "rev-vdW-DF2": -3.2, "RPBE": -9.8, "ωB97M-V": null}}, {"celsius": 400, "log10_per_second": {"r²SCAN+rVV10": -1.4, "HSE06-D3(BJ)": -2.3, "rev-vdW-DF2": -2.6, "RPBE": -8.2, "ωB97M-V": -3.5}, "spread_in_decades": 2.1}]}, {"of": "From the adsorbed complex over the saddle. The molecule can desorb instead, so this doesn't rank gases by how readily they react.", "rates": [{"celsius": 100, "log10_per_second": {"r²SCAN+rVV10": -10.4, "HSE06-D3(BJ)": -11.7, "rev-vdW-DF2": -9.5, "RPBE": -12.4, "ωB97M-V": -13.5}, "spread_in_decades": 4.0}, {"celsius": 200, "log10_per_second": {"r²SCAN+rVV10": -5.7, "HSE06-D3(BJ)": -6.7, "rev-vdW-DF2": -5.0, "RPBE": -7.3, "ωB97M-V": -8.2}, "spread_in_decades": 3.2}, {"celsius": 300, "log10_per_second": {"r²SCAN+rVV10": -2.6, "HSE06-D3(BJ)": -3.5, "rev-vdW-DF2": -2.0, "RPBE": -3.9, "ωB97M-V": -4.7}, "spread_in_decades": 2.7}, {"celsius": 400, "log10_per_second": {"r²SCAN+rVV10": -0.5, "HSE06-D3(BJ)": -1.2, "rev-vdW-DF2": 0.0, "RPBE": -1.6, "ωB97M-V": -2.2}, "spread_in_decades": 2.2}]}, {"of": "Backwards from the path's end over the saddle.", "rates": [{"celsius": 100, "log10_per_second": {"r²SCAN+rVV10": 0.6, "HSE06-D3(BJ)": -0.2, "rev-vdW-DF2": 1.4, "RPBE": 0.8, "ωB97M-V": -2.4}, "spread_in_decades": 3.8}, {"celsius": 200, "log10_per_second": {"r²SCAN+rVV10": 3.2, "HSE06-D3(BJ)": 2.5, "rev-vdW-DF2": 3.8, "RPBE": 3.4, "ωB97M-V": 0.8}, "spread_in_decades": 3.0}, {"celsius": 300, "log10_per_second": {"r²SCAN+rVV10": 4.9, "HSE06-D3(BJ)": 4.3, "rev-vdW-DF2": 5.4, "RPBE": 5.0, "ωB97M-V": 2.9}, "spread_in_decades": 2.5}, {"celsius": 400, "log10_per_second": {"r²SCAN+rVV10": 6.1, "HSE06-D3(BJ)": 5.6, "rev-vdW-DF2": 6.5, "RPBE": 6.2, "ωB97M-V": 4.4}, "spread_in_decades": 2.1}]}]}, "states": {"about": "All of these are r²SCAN+rVV10's, unless a key names another method. An atom's number is its place in the cell, and a bonded neighbour is any atom within about 1.3 times the sum of the covalent radii, which at a saddle can be a mere contact. Energies count from the surface before the step, with any arriving gas far away. An imaginary wavenumber is from DFT's curvature along a direction that the optimiser's model gave, so its size is a lower limit. Stiff vibrations are the harmonic ones above 1300 cm⁻¹, of the atoms around the reacting bonds alone. A slab's gap and edges are those of the whole thin slab at its k-points, surface states and underside included, so they aren't the material's own. Those points omit Γ, so they can overstate even the slab's gap, and serve only to compare states. Where a molecule has no bound empty level, its LUMO is a state of its box. The dipole is the whole cell's, and is positive where its positive end is on top.", "in_order": [{"state": "the surface before the step", "is": "a minimum", "lengths_Å": {"As60–Ga50": 2.42}, "bonded_neighbours_Å": {"Ga50": "As44 2.41, As60 2.42, As56 2.42", "As60": "Ga50 2.42, Ga54 2.42, Ga37 2.47"}, "bader_charges_e": {"Ga50": 0.68, "As60": -0.63}, "gap_eV": {"r²SCAN+rVV10": 1.69, "HSE06-D3(BJ)": 2.03}, "band_edges_from_the_vacuum_eV": {"r²SCAN+rVV10": {"highest_filled": -5.54, "lowest_empty": -3.85}, "HSE06-D3(BJ)": {"highest_filled": -5.7, "lowest_empty": -3.67}}, "dipole_e_Å": 0.0}, {"state": "the arriving gas", "is": "a molecule of N₂H₄", "lengths_Å": {"H63–N61": 1.02}, "stiff_vibrations_per_cm": [1305, 1338, 1673, 1686, 3441, 3453, 3547, 3556], "bonded_neighbours_Å": {"N61": "H64 1.01, H63 1.02, N62 1.43", "H63": "N61 1.02"}, "bader_charges_e": {"N61": -0.69, "H63": 0.33}, "homo_lumo_gap_eV": {"r²SCAN+rVV10": 5.77, "HSE06-D3(BJ)": 6.32}}, {"state": "the adsorbed complex", "is": "a minimum off the path, the lowest that was found with the gas whole, which may lie at another site", "energy_eV": -1.46, "lengths_Å": {"H63–N61": 1.02, "N61–Ga50": 2.08, "H63–Ga50": 2.63}, "stiff_vibrations_per_cm": [1489, 1620, 1678, 3337, 3388, 3413, 3489], "bonded_neighbours_Å": {"Ga50": "N61 2.08, As44 2.43, As60 2.46, As56 2.46", "N61": "H63 1.02, H64 1.02, N62 1.46, Ga50 2.08", "H63": "N61 1.02"}, "bader_charges_e": {"Ga50": 0.86, "N61": -0.81, "H63": 0.41, "sum over the atoms from the gas": 0.1}, "gap_eV": {"r²SCAN+rVV10": 1.7, "HSE06-D3(BJ)": 2.05}, "dipole_e_Å": 0.23}, {"state": "the path's start", "is": "a minimum", "energy_eV": -1.15, "lengths_Å": {"H63–As60": 3.17, "N61–Ga50": 2.49, "H63–N61": 1.01, "As60–Ga50": 2.41}, "other_bonds_since_the_reactants": "Ga54–N62 formed"}, {"state": "the saddle", "is": "a saddle", "energy_eV": 0.39, "lengths_Å": {"H63–As60": 1.64, "N61–Ga50": 2.06, "H63–N61": 1.63, "As60–Ga50": 2.44}, "angles_deg": {"N61–H63–As60": 118, "Ga50–As60–H63": 68, "H63–N61–Ga50": 79, "As60–Ga50–N61": 76}, "imaginary_wavenumber_per_cm": 999, "stiff_vibrations_per_cm": [1372, 1497, 1626, 3179, 3430, 3454], "bonded_neighbours_Å": {"Ga50": "N61 2.06, As44 2.43, As60 2.44, As56 2.49", "As60": "H63 1.64, Ga37 2.39, Ga54 2.39, Ga50 2.44", "N61": "H64 1.02, N62 1.45, Ga50 2.06", "H63": "As60 1.64"}, "bader_charges_e": {"Ga50": 0.92, "As60": -0.62, "N61": -0.8, "H63": 0.1, "sum over the atoms from the gas": -0.33}, "gap_eV": {"r²SCAN+rVV10": 1.7, "HSE06-D3(BJ)": 2.05}, "dipole_e_Å": 0.44, "other_bonds_since_the_reactants": "Ga54–N62 formed"}, {"state": "the path's end", "is": "a minimum", "energy_eV": -0.56, "lengths_Å": {"H63–As60": 1.51, "N61–Ga50": 1.95, "H63–N61": 3.41, "As60–Ga50": 2.43}, "stiff_vibrations_per_cm": [1434, 1609, 2197, 3224, 3445, 3449], "bonded_neighbours_Å": {"Ga50": "N61 1.95, As60 2.43, As44 2.47, As56 2.51", "As60": "H63 1.51, Ga37 2.37, Ga54 2.41, Ga50 2.43", "N61": "H64 1.02, N62 1.47, Ga50 1.95", "H63": "As60 1.51"}, "bader_charges_e": {"Ga50": 1.0, "As60": -0.33, "N61": -0.85, "H63": -0.21, "sum over the atoms from the gas": -0.71}, "gap_eV": {"r²SCAN+rVV10": 1.71, "HSE06-D3(BJ)": 2.06}, "dipole_e_Å": 0.29, "other_bonds_since_the_reactants": "Ga54–N62 formed"}]}, "structures": {"about": "Positions in Å of the reacting groups and the atoms that hold them, with the vacuum along +z. The slab is periodic in its plane, so two bonded atoms may be printed a cell apart. The minima and saddles are r²SCAN+rVV10's.", "the path's start": "Ga37 2.00 8.51 12.19; As44 3.96 4.23 12.24; Ga50 3.82 5.97 13.94; Ga54 0.18 5.96 14.00; As56 5.93 7.14 14.52; As60 2.00 7.50 14.35; N61 2.58 4.67 15.67; N62 1.14 4.55 15.50; H63 2.75 5.27 16.48; H64 2.95 3.73 15.87; H65 0.69 4.53 16.41; H66 1.01 3.61 15.10", "the saddle": "Ga37 1.99 8.72 12.04; As44 3.97 4.18 12.24; Ga50 3.85 5.79 14.05; Ga54 0.18 5.85 13.99; As56 5.90 7.12 14.53; As60 2.01 7.39 14.02; N61 2.75 5.30 15.72; N62 1.42 4.75 15.52; H63 2.36 6.87 15.53; H64 3.17 4.83 16.52; H65 0.93 4.77 16.42; H66 1.49 3.76 15.24", "the path's end": "Ga37 1.99 8.69 11.99; As44 3.97 4.24 12.26; Ga50 3.83 5.71 14.24; Ga54 0.13 5.80 14.08; As56 5.89 7.10 14.58; As60 2.01 7.29 13.90; N61 2.78 4.88 15.67; N62 1.34 4.68 15.54; H63 1.94 8.14 15.14; H64 3.15 3.97 15.96; H65 0.94 4.84 16.46; H66 1.16 3.70 15.31"}, "run_times": ["search for the step's paths with the learned potential PET-MAD and D3(BJ) (66 atoms): 1,054 s on 16 vCPUs (Intel Xeon).", "first guesses at the step's saddles with the learned potential PET-MAD and D3(BJ) (66 atoms): 186 s on 16 vCPUs (AMD EPYC).", "searches for saddles and their ends with a learned potential, and not DFT, 3 runs (66 atoms): 4 to 64 s each on one shared H100.", "turning groups about their bonds, with no energies: 2 s on 4 vCPUs (AMD EPYC).", "relaxations with a learned potential, and not DFT, 2 runs (66 atoms): 24 to 44 s each on one shared H100.", "checks of the proposed structures with the learned potential PET-MAD and D3(BJ), 2 runs (66 atoms): 14 to 83 s each on 8 vCPUs (Intel Xeon).", "r²SCAN+rVV10 relaxation in our DFT code, with the learned potential PET-MAD choosing the steps, 10 runs (60 to 66 atoms): 66 to 240 s each on 16 vCPUs (AMD EPYC, AMD EPYC 9755, Intel Xeon).", "r²SCAN+rVV10 single point in our DFT code, with a search for lower electronic states, 13 runs (60 to 66 atoms): 103 to 267 s each on 16 vCPUs (AMD EPYC, AMD EPYC 9755, Intel Xeon, Intel Xeon 6975P-C).", "r²SCAN+rVV10 relaxation of a molecule in our DFT code, with the learned potential PET-MAD choosing the steps (6 atoms): 12 s on 8 vCPUs (AMD EPYC).", "r²SCAN+rVV10 single point of a molecule in our DFT code, with a search for lower electronic states (6 atoms): 12 s on 8 vCPUs (AMD EPYC).", "r²SCAN+rVV10 search for saddles and their ends in our DFT code, with the learned potential PET-MAD choosing the steps (66 atoms): 2,340 s on 16 vCPUs (Intel Xeon).", "search for the lowest product with the learned potential PET-MAD and D3(BJ) (66 atoms): 225 s on 16 vCPUs (AMD EPYC).", "rev-vdW-DF2 single point in our DFT code, with a search for lower electronic states, 2 runs (60 to 66 atoms): 93 to 153 s each on 16 vCPUs (AMD EPYC 9755, Intel Xeon).", "RPBE single point in our DFT code, with a search for lower electronic states, 2 runs (60 to 66 atoms): 114 to 162 s each on 16 vCPUs (AMD EPYC 9755, Intel Xeon Platinum 8375C).", "HSE06-D3(BJ) single point in our DFT code, with a search for lower electronic states, 2 runs (60 to 66 atoms): 21 s each on one H100.", "ωB97M-V single point in our DFT code, with a search for lower electronic states, 2 runs (60 to 66 atoms): 54 to 56 s each on one H100.", "rev-vdW-DF2 single point of a molecule in our DFT code, with a search for lower electronic states (6 atoms): 9 s on 8 vCPUs (AMD EPYC).", "RPBE single point of a molecule in our DFT code, with a search for lower electronic states (6 atoms): 5 s on 8 vCPUs (AMD EPYC).", "HSE06-D3(BJ) single point of a molecule in our DFT code, with a search for lower electronic states (6 atoms): 11 s on 8 vCPUs (AMD EPYC).", "ωB97M-V single point of a molecule in our DFT code, with a search for lower electronic states (6 atoms): 32 s on 8 vCPUs (AMD EPYC).", "rev-vdW-DF2 single points on 3 structures in our DFT code, with a search for lower electronic states (66 atoms): 366 s on 16 vCPUs (AMD EPYC 9755).", "RPBE single points on 3 structures in our DFT code, with a search for lower electronic states (66 atoms): 310 s on 16 vCPUs (Intel Xeon 6975P-C).", "HSE06-D3(BJ) single points on 3 structures in our DFT code, with a search for lower electronic states (66 atoms): 64 s on one H100.", "ωB97M-V single points on 3 structures in our DFT code, with a search for lower electronic states (66 atoms): 192 s on one H100.", "r²SCAN+rVV10 force constants by finite differences in our DFT code, 4 runs (60 to 66 atoms): 921 to 1,926 s each on 16 vCPUs (AMD EPYC 9755, Intel Xeon, Intel Xeon 6975P-C).", "r²SCAN+rVV10 force constants by finite differences in our DFT code (6 atoms): 61 s on 8 vCPUs (AMD EPYC)."]}